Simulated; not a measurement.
{"formula": "CuPtCl4", "space_group": "C2/c", "property": "magnetic ground state among collinear orders", "method": {"name": "r²SCAN+rVV10", "program": "dft", "known_error": "On insulators without a U in our tests, it told rightly whether a magnet has a net moment or is an antiferromagnet in 124 of 135, missed measured ordered moments by 0.4 μB on average, and gave an order to 9 of 22 that really have none. Its competing phases and elements may have used any of our builds. Put on one zero, their energies agreed within 0.13 meV per atom in nine of ten, but about one magnetic run in fifty ended in another state."}, "notes": ["The moments are spins alone, and a site's is that within a sphere whose radius is about 0.4 of its atom's shortest bond.", "A label such as Cl1 counts that element's sites, in the structure's order.", "The values with spin–orbit coupling rest on a further run, with no atom moved and the spins started along c. All the others leave it out.", "r²SCAN binds monovalent Cu in halides too weakly against divalent Cu and the metal, by 0.3 to 0.5 eV for each Cu atom in our tests against measurement. So it makes the real CuCl, CuBr and CuI unstable, and halides with less Cu too stable.", "The ground state's two gaps alone don't show whether spin–orbit coupling has inverted the bands.", "Without a U, the gap in r²SCAN+rVV10 of a compound with moments on an open d shell can be several times too narrow."], "caution": "Some of these results are doubtful; see the notes after them.", "values": {"magnetic_order": "antiferromagnetic", "kind_of_order_is_decided_in_this_method": true, "net_moment_μB_per_formula_unit": 0.0, "site_moments_μB": {"Cu": [0.55, -0.55], "Cl1": [0.06, -0.06], "Cl2": [0.07, -0.07]}, "with_spin_orbit": {"sizes_of_spin_moments_μB": {"Cu": 0.53}}, "without_it_on_the_same_k_points": {"sizes_of_spin_moments_μB": {"Cu": 0.55}}, "list_of_orders": [{"order": "the ground state's order (spins opposed in none of the Cu–Cu pairs at 3.71 Å, all at 6.14 Å and all at 6.85 Å)", "energy_meV_per_magnetic_atom": -2.5}, {"order": "spins opposed in none of the Cu–Cu pairs at 3.71 Å, half at 6.14 Å and half at 6.85 Å", "energy_meV_per_magnetic_atom": 0.0}, {"order": "parallel spins", "energy_meV_per_magnetic_atom": 0}, {"order": "spins opposed in half of the Cu–Cu pairs at 3.71 Å, half at 6.14 Å and all at 6.85 Å", "energy_meV_per_magnetic_atom": 1.3}, {"order": "spins opposed in all of the Cu–Cu pairs at 3.71 Å, none at 6.14 Å and all at 6.85 Å", "energy_meV_per_magnetic_atom": 3.0}]}, "structure": {"cell": {"a": 9.137, "b": 8.261, "c": 7.42, "beta": 97.52}, "sites": [["Cu", "4e", 0, -0.0063, 0.25], ["Pt", "4c", 0.25, 0.25, 0], ["Cl", "8f", 0.0027, 0.2114, 0.0106], ["Cl", "8f", 0.2475, 0.0257, 0.8152]], "relaxed_in": "r²SCAN+rVV10", "starting_structure": "a calculated one from the Alexandria database"}, "ground_state": {"method": "r²SCAN+rVV10", "program": "dft", "energy_above_hull_meV_per_atom": 60}, "notes_on_the_results": {"notes": ["By their coarse meshes of k-points, the list's energies can be several meV off.", "The crystal's relaxation moved far from the starting structure.", "Spins are parallel out to 3.71 Å, and opposed in all of the Cu–Cu pairs at 6.16 Å and in all at 6.81 Å. The spins form alternating (100) layers, 4.5 Å apart.", "This is the lowest state found from 17 collinear starts. The list's distances and energies, per Cu, are from rougher runs with fewer k-points, on the structure relaxed from parallel spins. With the two compared states relaxed and with the full k-points, this state lies 3.6 meV per Cu below parallel spins. The list leaves out further states, from +4.0 up."]}}